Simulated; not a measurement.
{"formula": "Ti3Sn2O10", "space_group": "Cmm2", "property": "second-order optical susceptibility", "method": {"name": "r²SCAN perturbation theory to third order, for the electrons at low frequency with the ions held", "program": "The DFT code, with our own scripts for the figures over directions", "known_error": "In our tests on 17 crystals with gaps over 1.5 eV in r²SCAN, a main entry was typically 15% from the one measured with infrared light and at worst 3 times it, in NaNO₂, and small entries were far rougher."}, "notes": ["The response has local fields but no excitons, and keeps r²SCAN's own gap, which is about 2.2 eV on its k-mesh, though a mesh can miss the band edges.", "d is half of χ⁽²⁾, in Voigt's notation with x, y and z along a, b and c. Symmetry, and Kleinman's at low frequency, gives the entries that aren't listed, and all change sign in the inverted crystal.", "A powder's d is Kurtz and Perry's root mean square over orientations, which ignores phase matching. The largest d is a size, without its sign.", "Miller's ratio is the powder's d over the cube of the mean linear susceptibility.", "A direction in square brackets is a lattice vector's.", "Where a cation has a lone pair, as Pb, Bi and Sn can, r²SCAN can greatly overstate the polar distortion, as it did in PbTiO₃ and Sn₂P₂S₆.", "The values leave out spin–orbit coupling.", "The remaining notes are on the crystal's structure and ground state.", "The gap in r²SCAN is typically 20 to 30% too narrow, by our tests."], "caution": "Some of these results are doubtful; see the notes after them.", "values": {"powder_d_pm_per_V": 1.06, "largest_d_with_pump_and_harmonic_polarised_alike_pm_per_V": 1.69, "light_polarised_for_that_d": "along [101]", "d_pm_per_V": {"d33": -1.67, "d31": -0.91, "d32": -0.2}, "refractive_indices_for_light_polarised": {"along a": 2.352, "along b": 2.278, "along c": 2.465}, "miller_ratio_pm_per_V": 0.011}, "structure": {"cell": {"a": 6.591, "b": 6.597, "c": 15.296}, "sites": [["Ti", "2a", 0, 0, 0], ["Ti", "2a", 0, 0, 0.192], ["Ti", "2a", 0, 0, 0.3916], ["Ti", "2a", 0, 0, 0.591], ["Ti", "2b", 0, 0.5, 0.0917], ["Ti", "2b", 0, 0.5, 0.6894], ["Sn", "2a", 0, 0, 0.791], ["Sn", "2b", 0, 0.5, 0.2893], ["Sn", "2b", 0, 0.5, 0.4926], ["Sn", "2b", 0, 0.5, 0.8946], ["O", "4d", 0.297, 0, 0.3909], ["O", "4d", 0.2999, 0, 0.1869], ["O", "4d", 0.2999, 0, 0.5951], ["O", "4d", 0.3011, 0, 0.9993], ["O", "4d", 0.3088, 0, 0.7879], ["O", "4e", 0, 0.1876, 0.2906], ["O", "4e", 0, 0.1877, 0.4907], ["O", "4e", 0, 0.1913, 0.8978], ["O", "4e", 0, 0.1941, 0.0935], ["O", "4e", 0, 0.1994, 0.6858]], "relaxed_in": "r²SCAN", "starting_structure": "a calculated one from the Materials Project"}, "ground_state": {"method": "r²SCAN", "program": "dft", "energy_above_hull_meV_per_atom": 36, "magnetic_order": "none"}, "notes_on_the_results": {"notes": ["A vibration at Γ is imaginary, at 73i cm⁻¹, so in r²SCAN the crystal would distort, unless zero-point motion or heat holds it. The values are for the structure as it stands."]}, "run_times": {"this_property": ["r²SCAN DFPT Raman tensors and χ⁽²⁾ with their ground state (30 atoms, 50 k-points, further k-points of its own for the field's response): 6.8 min on 16 vCPUs (AMD EPYC)."]}}